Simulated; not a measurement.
{"formula": "Rh2Se3", "space_group": "Pbcn", "property": "Seebeck coefficient against doping and temperature", "of": {"carriers": "holes"}, "method": {"name": "Boltzmann equation at a constant relaxation time, on r²SCAN's bands with spin–orbit coupling", "program": "The DFT code and BoltzTraP2 26.3.1", "known_error": "In our tests on six undoped semimetals at 300 K, it had the wrong sign in four, and missed the measured coefficients by 9 to 177 μV/K. In later tests with the DFT code on ScAs and WSi₂, whose bands overlap by over 1 eV, it had the right signs, and missed their small coefficients by up to 7 μV/K. In our tests on 18 doped crystals with gaps under 1 eV in r²SCAN, it missed 76 measured coefficients by 24 μV/K in the median, and nine in ten by under 100. Our checks add no k-points between the lines that a note describes, so a value can occasionally be off by several times what they show, above all where many bands cross near an edge, as in a supercell. The valence and conduction bands come so close near the Fermi level that the interpolation may not follow them, which our checks wouldn't show. That can put the mean conductivities about 10% off, the first set's mean coefficients about 10% or 10 μV/K, whichever is more, and the other values perhaps further."}, "notes": ["Each mass is that of one parabolic band with as many holes and the same conductivity or Seebeck coefficient. Those are of the holes alone, and count the undoped crystal's own among them.", "The values without an axis are for grains of all orientations side by side.", "While one sign of carrier conducts, the coefficient depends on how the relaxation time changes with energy, and not on its length. The second set of values has scattering in proportion to the density of states, which in doped crystals missed measurements by more, nearly always falling short, and sometimes had the wrong sign. Among undoped semimetals it had the measured sign in CoSi, NbP, NbAs, TaAs and ScAs, but on r²SCAN's bands not in Fe₂VAl.", "Doping only moves the Fermi level in the static crystal's bands, which is crude at 10²¹ per cm³. Phonon drag and polarons are left out, and whether the crystal can be so doped or so heated isn't calculated."], "caution": "Some of these results are doubtful; see the notes after them.", "values": {"net_doping_per_cm3": [1e+18, 1e+19, 1e+20, 1e+21], "seebeck_coefficient_microvolt_per_K": {"300 K": [-14, -12, null, 53], "600 K": [-8, -6, 16, 90], "900 K": [-5, -3, 14, 101]}, "seebeck_coefficient_with_scattering_by_density_of_states_microvolt_per_K": {"300 K": [null, null, null, 12], "600 K": [7, 7, 9, 21], "900 K": [13, 13, 15, 27]}, "seebeck_coefficient_by_axis_microvolt_per_K": {"a": {"300 K": [null, null, null, 59], "600 K": [-14, -12, 8, 96], "900 K": [13, 14, 29, 108]}, "b": {"300 K": [-11, -8, 21, 55], "600 K": [-9, -6, 20, 93], "900 K": [-22, -20, 1, 101]}, "c": {"300 K": [-7, -4, 23, 47], "600 K": [-4, -2, 19, 83], "900 K": [-9, -7, 10, 96]}}, "conductivity_over_relaxation_time_1e18_per_ohm_m_s": {"300 K": [7.7, 7.7, 7.8, 22], "600 K": [10, 10, 10, 22], "900 K": [15, 15, 15, 24]}, "conductivity_over_relaxation_time_by_axis_1e18_per_ohm_m_s": {"a": {"300 K": [null, null, 7.6, 21], "600 K": [10, 10, 10, 22], "900 K": [14, 14, 14, 23]}, "b": {"300 K": [5.2, 5.2, 5.2, 17], "600 K": [7.3, 7.3, 7.4, 17], "900 K": [11, 11, 11, 18]}, "c": {"300 K": [10, 9.9, 10, 28], "600 K": [14, 14, 14, 29], "900 K": [19, 19, 19, 30]}}, "undoped_seebeck_coefficient_microvolt_per_K": {"300 K": -15, "600 K": -9, "900 K": -5}, "undoped_seebeck_coefficient_with_scattering_by_density_of_states_microvolt_per_K": {"300 K": null, "600 K": 6, "900 K": 13}, "undoped_seebeck_coefficient_by_axis_microvolt_per_K": {"a": {"300 K": null, "600 K": -14, "900 K": 13}, "b": {"300 K": -11, "600 K": -9, "900 K": -22}, "c": {"300 K": -7, "600 K": -4, "900 K": -9}}, "undoped_conductivity_over_relaxation_time_1e18_per_ohm_m_s": {"300 K": 7.8, "600 K": 10, "900 K": 15}, "undoped_conductivity_over_relaxation_time_by_axis_1e18_per_ohm_m_s": {"a": {"300 K": null, "600 K": 10, "900 K": 14}, "b": {"300 K": 5.2, "600 K": 7.3, "900 K": 11}, "c": {"300 K": 10, "600 K": 14, "900 K": 19}}, "undoped_carriers_of_each_sign_per_cm3": {"300 K": 7.1e+19, "600 K": 1.6e+20, "900 K": 2.9e+20}, "fermi_level_below_the_valence_band_top_eV": {"300 K": [0.05, 0.06, 0.08, 0.26], "600 K": [0.06, 0.06, 0.08, 0.24], "900 K": [0.07, 0.07, 0.08, 0.22]}, "conductivity_mass_in_electron_masses": {"300 K": [0.51, 0.51, 0.62, 1.3], "600 K": [0.83, 0.84, 0.89, 1.3], "900 K": [1.1, 1.1, 1.1, 1.3]}, "seebeck_mass_in_electron_masses": {"300 K": [null, null, null, 1.8], "600 K": [0.97, 0.97, 1.0, 1.7], "900 K": [1.3, 1.3, 1.3, 1.7]}, "highest_power_factor_over_relaxation_time_1e10_W_per_m_K2_s": {"300 K": null, "600 K": 18, "900 K": 24}, "doping_at_that_power_factor_per_cm3": {"300 K": null, "600 K": 1e+21, "900 K": 1e+21}, "seebeck_coefficient_at_that_power_factor_microvolt_per_K": {"300 K": null, "600 K": 90, "900 K": 101}, "overlap_of_these_bands_eV": 0.09}, "structure": {"cell": {"a": 8.958, "b": 6.328, "c": 6.468}, "sites": [["Rh", "8d", 0.1065, 0.248, 0.0337], ["Se", "4c", 0, 0.5472, 0.25], ["Se", "8d", 0.1515, 0.1096, 0.3949]], "relaxed_in": "r²SCAN", "starting_structure": "a calculated one from the Materials Project"}, "ground_state": {"method": "r²SCAN", "program": "dft", "energy_above_hull_meV_per_atom": 0, "magnetic_order": "none"}, "notes_on_the_results": {"notes": ["The undoped crystal's own electrons and holes change the coefficient by 10 μV/K or more up to 10²⁰ per cm³ at 300 K, up to 10²⁰ at 600 K and up to 10²¹ at 900 K, and the second set's often at heavier doping and lower temperature too. Those values, of which some even have their sign reversed, hang on the overlap, and on giving electrons and holes the same relaxation time. r²SCAN can close a real gap.", "The bands have an overlap of 0.09 eV, against an overlap of 0.11 eV without spin–orbit coupling. A narrow gap or an overlap can change much with the method, and these results with it.", "Within 0.3 eV of their top, the valence bands have maxima at a point near k = (0.23, 0, 0) (2 valleys) and at Γ (one valley, 0.23 eV lower). Here k is in the reciprocal axes of the conventional cell. Valleys with a barrier of under 15 meV between them count as one. Where two bands cross, the interpolation can make the crossing look like a valley.", "The sums count the calculated bands' states within 1.2 eV of the band edges, with BoltzTraP2's limit on the Fermi function's argument (fd._FD_XMAX) set to 60. For the second set, our script finds the mean squared velocity at each energy in bins of 0.005 meV, on up to eight randomly shifted k-meshes.", "BoltzTraP2 interpolated the bands from 990 k-points that symmetry leaves distinct, and misses further points near the edges by about 1 meV. The crystal's lattice planes lie up to 9.0 Å apart, so each k-point near a band edge was put on a line of 12 across the zone, at right angles to those planes. As a check, the sums were repeated with lines of half as many, and with a Fourier series that is smoother from one line to the next, and on a coarser mesh of the interpolated bands, each time with other random shifts. That changes the given tables of Seebeck coefficients and conductivities by 5% or less, with a coefficient's size taken as at least 86 μV/K and at most 500. Any that it changes by over 5%, or doesn't give, is null, as is an axis's coefficient wherever its conductivity is. So is any mass or power factor that rests on one, or itself changes by over 10%, or whose best doping isn't settled.", "If the real crystal has a gap, even HSE06 may leave it too narrow or closed, since the structure was relaxed without one, which can move the bonds that set it.", "The undoped values hang on the overlap, and the coefficient above all on the assumption that electrons and holes have the same relaxation time. At 600 and 900 K the two sets disagree even in its sign, so the bands alone don't settle it.", "The highest power factor is sought among the dopings of 10¹⁷ to 10²¹ per cm³ that give the coefficient the carriers' own sign, and leave the Fermi level within 0.5 eV of the overlap. At 600 and 900 K it is still rising at one of those limits. At 600 K its coefficient is under 100 μV/K in size, so the carriers' own conduction of heat would leave a poor thermoelectric.", "The remaining notes are on the crystal's structure and ground state.", "The ground state's bands, in r²SCAN, touch or overlap only slightly, and that functional can close a real gap."]}, "run_times": {"this_property": ["r²SCAN+SOC single point with band energies, 5 runs (20 atoms, 150 k-points): from 68 s (bands at 26 k-points) to 5.2 min (bands at 71 k-points) on 16 vCPUs (Intel Xeon), summing to 15 min.", "r²SCAN+SOC single point with band energies, 6 runs (20 atoms, 150 k-points): from 2.1 min (bands at 107 k-points) to 7.0 min (bands at 106 k-points) on 16 vCPUs (Intel Xeon), summing to 26 min.", "BoltzTraP2, band interpolation and Boltzmann transport, 4 runs (20 atoms, 16 bands): from 19 s to 54 s (both of those: 990 irreducible k-points) on 4 vCPUs, summing to 2.1 min.", "BoltzTraP2, band interpolation and search for valleys (20 atoms, 16 bands, 357 irreducible k-points): 8 s on 4 vCPUs (AMD EPYC).", "Together these used 11 vCPU-hours."]}}